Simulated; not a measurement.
{"series": "A molecule parts over two of the surface's atoms (the proton's relay: H₂O; the surface: GaAs(100)-(2×2), ending in As dimers with one H each; the atoms to which its halves are drawn: Ga and AsH)", "what_changes": "the etchant", "about": "These values are gathered from the members' own records, and the series may have further members that aren't given here. A pair of members is compared in the methods that have both. The methods disagree on it if two put it in opposite orders, each by more than any stated margin, and it's otherwise too close to tell if one is within that margin. Signs are counted likewise. A percentage is null where the mean size is within the margin. Agreement between methods doesn't show that they're right.", "quantities": [{"quantity": "the barrier from the lowest earlier minimum on the surface to the saddle, in eV", "methods_and_checks": ["Plane-wave PAW DFT on slabs in the DFT code, with no zero-point terms. A learned potential proposed the structures, r²SCAN+rVV10 converged them, and any other method is a single point on those. This sort of step hasn't been checked against measurements. Where 17 saddles from the same search were set against experiments, mostly for small molecules on silicon and metals, r²SCAN+rVV10's energy from the gas was off by 0.38 eV on average (70% of their mean size), and too low in 16. RPBE has no dispersion term, so can put a state that dispersion binds, as it does a large adsorbed molecule, far too high. The methods' agreement is therefore also counted without it."], "members": [{"member": "HCl", "r²SCAN+rVV10": 0.85, "RPBE": 1.03, "ωB97M-V": 1.01}, {"member": "HF", "r²SCAN+rVV10": 0.99, "HSE06-D3(BJ)": 1.21, "rev-vdW-DF2": 0.97, "RPBE": 1.13, "ωB97M-V": 1.22}]}, {"quantity": "the largest rise on the whole way from the reactants to the products, any desorption included, in eV", "methods_and_checks": ["Plane-wave PAW DFT on slabs in the DFT code, with no zero-point terms. A learned potential proposed the structures, r²SCAN+rVV10 converged them, and any other method is a single point on those. This sort of step hasn't been checked against measurements. Where 17 saddles from the same search were set against experiments, mostly for small molecules on silicon and metals, r²SCAN+rVV10's energy from the gas was off by 0.38 eV on average (70% of their mean size), and too low in 16. RPBE has no dispersion term, so can put a state that dispersion binds, as it does a large adsorbed molecule, far too high. The methods' agreement is therefore also counted without it."], "members": [{"member": "HCl", "r²SCAN+rVV10": 0.85, "RPBE": 1.03, "ωB97M-V": 1.01}, {"member": "HF", "r²SCAN+rVV10": 0.99, "HSE06-D3(BJ)": 1.21, "rev-vdW-DF2": 0.97, "RPBE": 1.13, "ωB97M-V": 1.22}]}, {"quantity": "the saddle's energy from the gas, in eV", "methods_and_checks": ["Plane-wave PAW DFT on slabs in the DFT code, with no zero-point terms. A learned potential proposed the structures, r²SCAN+rVV10 converged them, and any other method is a single point on those. This sort of step hasn't been checked against measurements. Where 17 saddles from the same search were set against experiments, mostly for small molecules on silicon and metals, r²SCAN+rVV10's energy from the gas was off by 0.38 eV on average (70% of their mean size), and too low in 16. RPBE has no dispersion term, so can put a state that dispersion binds, as it does a large adsorbed molecule, far too high. The methods' agreement is therefore also counted without it."], "members": [{"member": "HCl", "r²SCAN+rVV10": 0.08, "HSE06-D3(BJ)": 0.16, "rev-vdW-DF2": 0.1, "RPBE": 0.97, "ωB97M-V": 0.32}, {"member": "HF", "r²SCAN+rVV10": 0.04, "HSE06-D3(BJ)": 0.33, "rev-vdW-DF2": 0.14, "RPBE": 0.78, "ωB97M-V": 0.35}], "agreement": {"margin": 0.03, "all methods but RPBE": {"on_each_member's_sign": {"agree": 2, "disagree": 0}, "on_each_pair's_order": {"agree": 0, "disagree": 1}}, "all methods": {"on_each_member's_sign": {"agree": 2, "disagree": 0}, "on_each_pair's_order": {"agree": 0, "disagree": 1}}, "HSE06-D3(BJ) against r²SCAN+rVV10": {"on_each_member's_sign": {"agree": 2, "disagree": 0}, "on_each_pair's_order": {"agree": 0, "disagree": 1}, "mean_difference": 0.185, "mean_absolute_difference_as_percent_of_the_mean_size": 308.3, "mean_absolute_difference_in_changes_between_members_as_percent_of_their_mean_size": 525.0}, "rev-vdW-DF2 against r²SCAN+rVV10": {"on_each_member's_sign": {"agree": 2, "disagree": 0}, "on_each_pair's_order": {"agree": 0, "disagree": 1}, "mean_difference": 0.06, "mean_absolute_difference_as_percent_of_the_mean_size": 100.0, "mean_absolute_difference_in_changes_between_members_as_percent_of_their_mean_size": 200.0}, "ωB97M-V against r²SCAN+rVV10": {"on_each_member's_sign": {"agree": 2, "disagree": 0}, "on_each_pair's_order": {"agree": 0, "disagree": 0, "too_close_to_tell": 1}, "mean_difference": 0.275, "mean_absolute_difference_as_percent_of_the_mean_size": 458.3, "mean_absolute_difference_in_changes_between_members_as_percent_of_their_mean_size": 175.0}, "RPBE against r²SCAN+rVV10": {"on_each_member's_sign": {"agree": 2, "disagree": 0}, "on_each_pair's_order": {"agree": 1, "disagree": 0}, "mean_difference": 0.815, "mean_absolute_difference_as_percent_of_the_mean_size": 1358.3, "mean_absolute_difference_in_changes_between_members_as_percent_of_their_mean_size": 375.0}}}, {"quantity": "the adsorption energy, in eV", "methods_and_checks": ["Plane-wave PAW DFT on slabs in the DFT code, with no zero-point terms. A learned potential proposed the structures, r²SCAN+rVV10 converged them, and any other method is a single point on those. This sort of step hasn't been checked against measurements. Where 17 saddles from the same search were set against experiments, mostly for small molecules on silicon and metals, r²SCAN+rVV10's energy from the gas was off by 0.38 eV on average (70% of their mean size), and too low in 16. RPBE has no dispersion term, so can put a state that dispersion binds, as it does a large adsorbed molecule, far too high. The methods' agreement is therefore also counted without it."], "members": [{"member": "HCl", "HSE06-D3(BJ)": -0.79, "rev-vdW-DF2": -0.67, "RPBE": -0.06, "ωB97M-V": -0.69}, {"member": "HF", "HSE06-D3(BJ)": -0.88, "rev-vdW-DF2": -0.83, "RPBE": -0.35, "ωB97M-V": -0.87}]}, {"quantity": "the reaction energy, in eV", "methods_and_checks": ["Plane-wave PAW DFT on slabs in the DFT code, with no zero-point terms. A learned potential proposed the structures, r²SCAN+rVV10 converged them, and any other method is a single point on those. This sort of step hasn't been checked against measurements. Where 17 saddles from the same search were set against experiments, mostly for small molecules on silicon and metals, r²SCAN+rVV10's energy from the gas was off by 0.38 eV on average (70% of their mean size), and too low in 16. RPBE has no dispersion term, so can put a state that dispersion binds, as it does a large adsorbed molecule, far too high. The methods' agreement is therefore also counted without it."], "members": [{"member": "HCl", "r²SCAN+rVV10": -0.68, "HSE06-D3(BJ)": -0.57, "rev-vdW-DF2": -0.7, "RPBE": -0.37, "ωB97M-V": -0.72}, {"member": "HF", "r²SCAN+rVV10": -0.25, "HSE06-D3(BJ)": 0.08, "rev-vdW-DF2": -0.27, "RPBE": -0.09, "ωB97M-V": -0.23}], "agreement": {"margin": 0.03, "all methods but RPBE": {"on_each_member's_sign": {"agree": 1, "disagree": 1}, "on_each_pair's_order": {"agree": 1, "disagree": 0}}, "all methods": {"on_each_member's_sign": {"agree": 1, "disagree": 1}, "on_each_pair's_order": {"agree": 1, "disagree": 0}}, "HSE06-D3(BJ) against r²SCAN+rVV10": {"on_each_member's_sign": {"agree": 1, "disagree": 1}, "on_each_pair's_order": {"agree": 1, "disagree": 0}, "mean_difference": 0.22, "mean_absolute_difference_as_percent_of_the_mean_size": 47.3, "mean_absolute_difference_in_changes_between_members_as_percent_of_their_mean_size": 51.2}, "rev-vdW-DF2 against r²SCAN+rVV10": {"on_each_member's_sign": {"agree": 2, "disagree": 0}, "on_each_pair's_order": {"agree": 1, "disagree": 0}, "mean_difference": -0.02, "mean_absolute_difference_as_percent_of_the_mean_size": 4.3, "mean_absolute_difference_in_changes_between_members_as_percent_of_their_mean_size": 0.0}, "ωB97M-V against r²SCAN+rVV10": {"on_each_member's_sign": {"agree": 2, "disagree": 0}, "on_each_pair's_order": {"agree": 1, "disagree": 0}, "mean_difference": -0.01, "mean_absolute_difference_as_percent_of_the_mean_size": 6.5, "mean_absolute_difference_in_changes_between_members_as_percent_of_their_mean_size": 14.0}, "RPBE against r²SCAN+rVV10": {"on_each_member's_sign": {"agree": 2, "disagree": 0}, "on_each_pair's_order": {"agree": 1, "disagree": 0}, "mean_difference": 0.235, "mean_absolute_difference_as_percent_of_the_mean_size": 50.5, "mean_absolute_difference_in_changes_between_members_as_percent_of_their_mean_size": 34.9}}}]}